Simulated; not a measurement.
{"formula": "Ca2OsN4", "space_group": "P2_1", "property": "relaxed structure and formation energy", "method": {"name": "r²SCAN", "program": "dft", "known_error": "On compounds other than oxides and halides in our tests, it missed measured formation enthalpies by 0.06 eV per atom and volumes by 1.6% on average. Its competing phases and elements may have used any of our builds. Put on one zero, their energies agreed within 0.13 meV per atom in nine of ten, but about one magnetic run in fifty ended in another state."}, "notes": ["A learned potential took the relaxation's first steps, and DFT finished it. No distortion of lower symmetry was looked for, except any that an order of spins or orbitals brings, so the crystal may be unstable against one.", "The values with spin–orbit coupling rest on a further run, with no atom moved. All the others leave it out.", "The hull is built from a list of measured and predicted phases of these elements, in the same method. Most of those were relaxed by a learned potential and then loosely by DFT, which in a few left the potential's cell as it was.", "In our tests the cohesive energies of 22 transition metals missed by 0.4 eV per atom on average, and a compound carries its elements' errors in proportion.", "A label such as Ca1 counts that element's sites, in the structure's order.", "The formation energy is relative to fcc Ca, hcp Os and N₂ molecules.", "Our list of phases has no other structure of this formula, so none was compared.", "The gap in r²SCAN is typically 20 to 30% too narrow, by our tests."], "structure": {"cell": {"a": 5.735, "b": 5.977, "c": 6.741, "beta": 107.05}, "sites": [["Ca", "2a", 0.1968, 0, 0.0269], ["Ca", "2a", 0.2839, 0.8919, 0.569], ["Os", "2a", 0.2555, 0.4401, 0.797], ["N", "2a", 0.0625, 0.2027, 0.7091], ["N", "2a", 0.0639, 0.6783, 0.7831], ["N", "2a", 0.4245, 0.3884, 0.0567], ["N", "2a", 0.4637, 0.4897, 0.6503]], "relaxed_in": "r²SCAN", "before_relaxation": {"source": "a guess, made by putting other elements into another crystal's structure, and relaxing or resizing it with learned potentials", "space_group": "P2_1", "cell": {"a": 5.731, "b": 5.939, "c": 6.693, "beta": 107.6}, "sites": [["Ca", "2a", 0.1926, 0, 0.0334], ["Ca", "2a", 0.2898, 0.8971, 0.5705], ["Os", "2a", 0.2566, 0.4449, 0.7993], ["N", "2a", 0.0542, 0.2067, 0.7152], ["N", "2a", 0.0643, 0.6902, 0.7793], ["N", "2a", 0.4329, 0.3933, 0.064], ["N", "2a", 0.4656, 0.4949, 0.6488]]}}, "values": {"formation_energy_eV_per_atom": -0.619, "energy_above_hull_meV_per_atom": 0, "cohesive_energy_eV_per_atom": 5.11, "band_gap_eV": 1.93, "gap_is_direct": false, "least_direct_gap_eV": 2.01, "density_g_per_cm3": 4.91, "volume_Å3_per_atom": 15.78, "magnetic_order": "none", "formation_energy_with_spin_orbit_eV_per_atom": -0.617, "band_gap_with_spin_orbit_eV": 1.92, "least_direct_gap_with_spin_orbit_eV": 2.0, "dimensions_of_bonding": 3, "is_polar": true, "nearest_neighbours_Å": {"Os–N": 1.76, "Ca–N": 2.38}, "neighbours": {"Ca1": "7 N (6 at 2.38 to 2.64 and 1 at 3.18 Å) and 3 Os (1 at 3.04, 1 at 3.12 and 1 at 3.17 Å) [1 more N at 3.50 Å]", "Ca2": "7 N (6 at 2.42 to 2.61 and 1 at 3.12 Å) and 1 Os at 3.13 Å [1 more N at 3.71 Å]", "Os": "4 N (1 at 1.76, 2 at 1.78 and 1 at 1.79 Å) [OsN₄ tetrahedron, angles 107 to 113°]", "N1 and N2": "1 Os at 1.78 to 1.79 Å and 4 Ca (3 at 2.38 to 2.58 and 1 at 3.12 to 3.18 Å)", "N3 and N4": "1 Os at 1.76 to 1.78 Å and 3 Ca at 2.42 to 2.64 Å"}, "shortest_distances_of_other_pairs_Å": {"Ca–Ca": 3.33}, "lowest_mixture_of_other_formulas": [{"formula": "Ca5Os2N6", "space_group": "C2/m", "share_of_atoms": 0.743, "formation_energy_eV_per_atom": -0.793, "structure_is_by_analogy": true}, {"formula": "N2", "space_group": "Pa-3", "share_of_atoms": 0.229, "formation_energy_eV_per_atom": -0.016, "structure_is_from": "the Materials Project"}, {"formula": "Os", "share_of_atoms": 0.029}], "energy_above_that_mixture_meV_per_atom": -26}, "notes_on_the_results": {"notes": ["Through its 7 N, Ca1 shares faces with 2 Ca, edges with 3 Ca and 3 Os, and corners with 6 Ca and 1 Os. Through its 7 N, Ca2 shares faces with 2 Ca, edges with 3 Ca and 2 Os, and corners with 6 Ca and 3 Os. Through its 4 N, Os shares edges with 5 Ca, and corners with 4 Ca.", "The relaxed crystal is itself among the listed phases, one built by analogy with a form of Sr₂OsN₄.", "No moments survive from a start with parallel spins.", "The band gap is indirect, from a point near k = (0.31, 0, −0.05) to Γ. The least direct gap lies at a point near k = (0.06, 0, 0.03). Here k is in the reciprocal axes of the conventional cell."]}, "run_times": {"relaxation_and_ground_state": ["The learned potential PET-MAD, first guess at the structure, which DFT may not use (14 atoms): 11 s on 4 vCPUs (AMD EPYC).", "r²SCAN single point, 3 runs (14 atoms): from 6 s (24 k-points) to 51 s (160 k-points) on 4 vCPUs (Intel Xeon), summing to 72 s.", "r²SCAN relaxation (14 atoms, 48 k-points, 6 steps): 14 s on 16 vCPUs (Intel Xeon).", "r²SCAN single point with band energies (14 atoms, 40 k-points, bands at 114 k-points): 18 s on 16 vCPUs (Intel Xeon).", "r²SCAN single point with band energies, 2 runs (14 atoms, 40 k-points): 10 s (bands at 10 k-points) and 11 s (bands at 15 k-points) on 4 vCPUs (Intel Xeon).", "r²SCAN+SOC single point with band energies (14 atoms, 24 k-points, bands at 16 k-points): 12 s on 16 vCPUs (Intel Xeon).", "Together these used 19 vCPU-minutes."]}}